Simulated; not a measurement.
{"formula": "CdAl2Se4", "space_group": "I-4", "property": "Seebeck coefficient against doping and temperature", "of": {"carriers": "electrons"}, "method": {"name": "Boltzmann equation at a constant relaxation time, on HSE06's bands with spin–orbit coupling, as our own script fitted them to its levels and r²SCAN's", "program": "The DFT code and BoltzTraP2 26.3.1", "known_error": "In our only tests with gaps over 1 eV in r²SCAN, on three oxides and TiCoSb, whose gaps reach 2.2 eV, it fell short of all 14 measured coefficients, typically by a third."}, "notes": ["BoltzTraP2 interpolated the bands from 277 k-points that symmetry leaves distinct, and misses further points near the edges by about 2 meV.", "Each mass is that of one parabolic band with as many electrons and the same conductivity or Seebeck coefficient.", "The values without an axis are for grains of all orientations side by side.", "While one sign of carrier conducts, the coefficient depends on how the relaxation time changes with energy, and not on its length. The second set of values has scattering in proportion to the density of states, which in doped crystals missed measurements by more, nearly always falling short, and sometimes had the wrong sign.", "Doping only moves the Fermi level in the static crystal's bands, which is crude at 10²¹ per cm³. Phonon drag and polarons are left out, and whether the crystal can be so doped or so heated isn't calculated.", "The remaining notes are on the crystal's structure and ground state.", "The gap in r²SCAN+rVV10 is typically 20 to 30% too narrow, by our tests."], "caution": "Some of these results are doubtful; see the notes after them.", "values": {"net_doping_per_cm3": [1e+18, 1e+19, 1e+20, 1e+21], "seebeck_coefficient_microvolt_per_K": {"300 K": [-298, -124, -33, null], "600 K": [-388, -200, -65, null], "900 K": [-444, -252, -98, null]}, "seebeck_coefficient_with_scattering_by_density_of_states_microvolt_per_K": {"300 K": [-248, -86, -14, null], "600 K": [-335, -151, -30, null], "900 K": [-387, -196, -48, null]}, "seebeck_coefficient_by_axis_microvolt_per_K": {"a": {"300 K": [-298, -124, -33, null], "600 K": [-389, -200, -65, null], "900 K": [-444, -251, -97, null]}, "c": {"300 K": [-297, -124, -33, null], "600 K": [-388, -200, -66, null], "900 K": [-444, -252, -101, null]}}, "conductivity_over_relaxation_time_1e18_per_ohm_m_s": {"300 K": [0.13, 1.2, 10, null], "600 K": [0.12, 1.2, 10, null], "900 K": [0.12, 1.1, 9.8, null]}, "conductivity_over_relaxation_time_by_axis_1e18_per_ohm_m_s": {"a": {"300 K": [0.15, 1.5, 12, null], "600 K": [0.14, 1.4, 12, null], "900 K": [0.13, 1.3, 11, null]}, "c": {"300 K": [0.088, 0.85, 6.9, null], "600 K": [0.083, 0.81, 6.8, null], "900 K": [0.078, 0.77, 6.7, null]}}, "fermi_level_above_the_conduction_band_bottom_eV": {"300 K": [-0.02, 0.07, 0.32, null], "600 K": [-0.1, 0.04, 0.31, null], "900 K": [-0.21, -0.01, 0.29, null]}, "conductivity_mass_in_electron_masses": {"300 K": [0.22, 0.23, 0.27, null], "600 K": [0.23, 0.24, 0.28, null], "900 K": [0.24, 0.25, 0.29, null]}, "seebeck_mass_in_electron_masses": {"300 K": [0.22, 0.22, 0.24, null], "600 K": [0.22, 0.22, 0.24, null], "900 K": [0.23, 0.23, 0.25, null]}, "highest_power_factor_over_relaxation_time_1e10_W_per_m_K2_s": {"300 K": 1.9, "600 K": 5.3, "900 K": 10}, "doping_at_that_power_factor_per_cm3": {"300 K": 9e+18, "600 K": 3e+19, "900 K": 2e+20}, "seebeck_coefficient_at_that_power_factor_microvolt_per_K": {"300 K": -134, "600 K": -135, "900 K": -70}, "with_a_coefficient_of_at_least_100_microvolt_per_K": {"highest_power_factor_over_relaxation_time_1e10_W_per_m_K2_s": {"900 K": 9.6}, "doping_at_that_power_factor_per_cm3": {"900 K": 5e+19}, "seebeck_coefficient_at_that_power_factor_microvolt_per_K": {"900 K": -130}}, "gap_of_these_bands_eV": 3.0}, "structure": {"cell": {"a": 5.774, "c": 10.72}, "sites": [["Cd", "2a", 0, 0, 0], ["Al", "2b", 0, 0, 0.5], ["Al", "2c", 0, 0.5, 0.25], ["Se", "8g", 0.2343, 0.228, 0.3623]], "relaxed_in": "r²SCAN+rVV10", "starting_structure": "a measured one from the Crystallography Open Database"}, "ground_state": {"method": "r²SCAN+rVV10", "program": "dft", "energy_above_hull_meV_per_atom": 0, "magnetic_order": "none"}, "notes_on_the_results": {"notes": ["The bands are r²SCAN's, corrected by a fit to HSE06's own levels at 42 k-points. Near the edges the fit misses a point that is left out of it by about 2 meV, on average.", "The bands have a gap of 3.00 eV, against a gap of 2.60 eV in r²SCAN with spin–orbit coupling.", "Within 0.3 eV of their bottom, the conduction bands have minima at Γ (one valley).", "A null Seebeck coefficient at one doping is where the Fermi level would lie over 0.5 eV beyond the gap, which wasn't calculated.", "The highest power factor is sought among the dopings of 10¹⁷ to 10²¹ per cm³ that give the coefficient the carriers' own sign, and leave the Fermi level within 0.5 eV of the gap. At 900 K it is still rising at one of those limits. At 900 K its coefficient is under 100 μV/K in size, so the carriers' own conduction of heat would leave a poor thermoelectric.", "The remaining notes are on the crystal's structure and ground state.", "Learned potentials relaxed some other structures of this formula and put them higher, and DFT didn't calculate them, so one may still be lower."]}, "run_times": {"this_property": ["r²SCAN single point, 2 runs (7 atoms): 7 s (4×4×4 k-mesh) and 17 s (245 k-points) on 4 vCPUs (AMD EPYC).", "r²SCAN single point with band energies, 2 runs (7 atoms, 4×4×4 k-mesh): 10 s (bands at 18 k-points) and 16 s (bands at 62 k-points) on 4 vCPUs (AMD EPYC).", "r²SCAN+SOC single point with band energies, 4 runs (7 atoms, 4×4×4 k-mesh): from 10 s (bands at 23 k-points) to 25 s (bands at 114 k-points) on 16 vCPUs (AMD EPYC), summing to 72 s.", "r²SCAN+SOC single point with band energies, 2 runs (7 atoms, 4×4×4 k-mesh): 19 s (bands at 6 k-points) and 19 s (bands at 3 k-points) on 4 vCPUs (AMD EPYC).", "Gaussian-process model of a hybrid's correction to the bands, 3 runs: 2 to 3 s each on 4 vCPUs (AMD EPYC), summing to 7 s.", "HSE06+SOC single point with band energies, 2 runs (7 atoms, 3×3×3 k-mesh, light settings): 97 s (bands at 16 k-points) and 1.8 min (bands at 20 k-points) on 16 vCPUs (AMD EPYC).", "BoltzTraP2, band interpolation and Boltzmann transport (7 atoms, 16 bands, 277 irreducible k-points): 25 s on 4 vCPUs (AMD EPYC).", "BoltzTraP2, band interpolation and search for valleys (7 atoms, 16 bands, 277 irreducible k-points): 16 s on 4 vCPUs (AMD EPYC).", "Together these used 82 vCPU-minutes."]}}